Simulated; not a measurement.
{"formula": "SrLa4Se5", "space_group": "C2/m", "property": "Bader charges", "method": {"name": "r²SCAN+rVV10, with Bader's analysis of the density", "program": "our DFT code", "known_error": "In our tests on over 100 crystals, our DFT code's and VASP's mean charges of an element differed by 0.01 e in the median, and by about 0.3 e at most, in perchlorates, where our DFT code's match a calculation with all the electrons."}, "notes": ["Sites are numbered by element in the order of the structure's list, and are given only where an element's atoms differ by 0.05 e or more.", "A Bader charge is not an oxidation state: in a salt it's usually smaller, and in an alloy it also counts how the atoms share the space.", "Our own script averages the atoms' charges, and gives any maximum of the density on a bond between two like atoms of a non-metal or metalloid to those atoms.", "Electrons between the atoms, as in an electride, count as an atom's unless the density has a maximum there."], "caution": "The crystal's structure or ground state is in some doubt; see the notes after the results.", "structure": {"cell": {"a": 14.327, "b": 4.311, "c": 10.581, "beta": 119.48}, "sites": [["Sr", "2a", 0, 0, 0], ["La", "4i", 0.1973, 0, 0.7923], ["La", "4i", 0.4013, 0, 0.5968], ["Se", "2c", 0, 0, 0.5], ["Se", "4i", 0.1979, 0, 0.3], ["Se", "4i", 0.3971, 0, 0.098]], "relaxed_in": "r²SCAN+rVV10", "starting_structure": "a guess, made by putting other elements into a known structure and scaling its cell"}, "values": {"mean_charges_e": {"Sr": 1.43, "La": 1.55, "Se": -1.53}, "charges_of_unlike_sites_e": {"Se1": -1.6, "Se2": -1.53, "Se3": -1.5}, "mean_basin_volumes_Å3": {"Sr": 18.8, "La": 23.7, "Se": 34.2}}, "ground_state": {"method": "r²SCAN+rVV10", "program": "our DFT code", "energy_above_hull_meV_per_atom": 22, "magnetic_order": "none"}, "notes_on_the_results": {"notes": ["The remaining notes are on the crystal's structure and ground state.", "Another structure of this formula, one from Alexandria in space group I4/mmm, lies 7 meV per atom below the crystal."]}, "run_times": {"this_property": ["Our DFT code, r²SCAN+rVV10 single point with Bader charges (10 atoms, 300 k-points): 31 s on 16 vCPUs (Intel Xeon)."]}}